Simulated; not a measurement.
{"formula": "InGa7As8", "space_group": "F-43m", "property": "point defect", "of": {"defect": "As on In's site"}, "method": {"name": "r²SCAN supercell at one k-point, searched from several starting structures in PBEsol, corrected for its size, and set against HSE06's band edges", "program": "VASP 6.6.1, with our DFT code for the band edges and the permittivity, and pydefect 0.10.1 for the correction", "known_error": "This sort of defect wasn't checked systematically, but donors' levels deeper than 0.1 eV were 0.4 eV from measured ones on average, and anion vacancies' 0.6 eV; formation energies were 0.5 eV off for Schottky and Frenkel pairs, nearly all in halides, and a like calculation of neutral oxygen vacancies was 0.8 eV off."}, "notes": ["Charges from +2 to 0 were calculated, in a supercell of 64 atoms whose images lie 11.4 Å apart. There, at one mean-value k-point, away from Γ, VASP relaxed nine defect structures with PBEsol, and then, with r²SCAN, the best at each charge that the defect held. A relaxation stops, often at its first step in the second functional, once it is predicted to gain under 4 meV more in the first or 8 meV in the second, and that gain is counted. One that runs out of steps may have up to 50 meV left. The size correction (after Kumagai and Oba) uses a static permittivity of 14.1.", "Only the nearest neighbours are listed, so longer bonds may be left out."], "caution": "Some of these results are doubtful; see the notes after them.", "values": {"host_band_gap_eV": 1.05, "stable_charges": [2, 1, 0], "further_charges_may_be_stable": true, "transition_levels": [{"charges": "+2/+1", "above_valence_band_eV": 0.44, "below_conduction_band_eV": 0.62}, {"charges": "+1/0", "above_valence_band_eV": null, "below_conduction_band_eV": null}], "formation_energy_with_fermi_level_at_valence_band_top_eV": {"+2": 0.02, "+1": 0.45, "0": null}, "formation_energy_with_fermi_level_in_mid_gap_eV": 0.98, "growth_for_these_energies": {"favours_the_defect": "most", "chemical_potentials_from_elements_at_0_K_eV": {"As": 0.0, "In": -0.78}, "in_equilibrium_with": ["the phases into which the crystal would decompose, in its place", "elemental As", "solid GaAs from the Materials Project"]}, "opposite_growth": {"chemical_potentials_from_elements_at_0_K_eV": {"As": -0.78, "In": 0.0}, "in_equilibrium_with": ["the phases into which the crystal would decompose, in its place", "elemental In", "solid GaAs from the Materials Project"], "adds_to_formation_energy_eV": 1.56}, "unpaired_electrons": {"+2": 0, "+1": 1}, "capture_of_a_carrier": {"charge_before": 2, "captures": "electron", "zero_phonon_line_eV": 0.62, "relaxation_energy_eV": 0.18, "mean_phonon_energy_meV": 22, "huang_rhys_factor": 8.2, "classical_barrier_to_nonradiative_capture_eV": 0.27, "emission_peak_if_radiative_eV": 0.44, "emission_width_at_300_K_eV": 0.23}}, "structure": {"cell": {"a": 11.448}, "sites": [["In", "4a", 0, 0, 0], ["Ga", "4b", 0.5, 0.5, 0.5], ["Ga", "24g", 0.0001, 0.25, 0.25], ["As", "16e", 0.1298, 0.1298, 0.1298], ["As", "16e", 0.625, 0.625, 0.625]], "relaxed_in": "r²SCAN", "starting_structure": "an ordered model of a disordered alloy, made by putting other elements into a structure from the Materials Project or the Crystallography Open Database and relaxing it with the learned potential PET-OMat"}, "ground_state": {"method": "r²SCAN", "program": "our DFT code", "energy_above_hull_meV_per_atom": 14, "magnetic_order": "none"}, "notes_on_the_results": {"notes": ["Aligned by the mean electrostatic potential, HSE06's valence-band top lies 0.16 eV below r²SCAN's, and its conduction-band bottom 0.23 eV above r²SCAN's, whose gap is 0.66 eV with the supercell's settings. Unless it is said below, a deep level stays put while those edges move, so its depth changes by that edge's shift.", "The level (+1/0) isn't given: a further electron may well be held like the one before it, but this method can't show how deeply. It isn't known whether the defect can turn negative.", "At a charge of +2, it has 4 As at 2.47 Å, where In had 4 As at 2.57 Å. At a charge of +1, with one unpaired electron and 66% of the atoms' spin on four As, it has 4 As at 2.50 to 2.54 Å, where In had 4 As at 2.57 Å.", "At a charge of 0 it or the atoms near it can rearrange, but the best such structure that was found misses being stable by 0.11 eV where it comes nearest: it has 3 As at 2.45 Å, where In had 4 As at 2.57 Å, and lies 1.4 Å off the site.", "These energies put the crystal 14 meV per atom above its competing phases of other formulas, which is within the functional's error, so it is taken as level with them, which narrows the chemical potentials' range or fixes them.", "At a charge of +2 the defect can capture an electron from the conduction-band bottom, which frees 0.62 eV. The atoms then move, by 2.7 amu^½ Å in mass-weighted distance, and give 0.18 eV to phonons, so the emission peaks at 0.44 eV. Of that relaxation, 0.03 eV is the correction for the cell's size, mostly for the ions' polarisation beyond it. The motion and its forces are only those within the cell. By the forces that set off that motion, the phonons' mean energy is 22 meV, and so the Huang–Rhys factor is 8.2. That makes the band 0.15 eV wide at half its height in the cold, and 0.23 eV at 300 K. The two states' parabolas cross 0.27 eV up, which is the classical barrier to capture without light. Any error in HSE06's gap passes into these energies. Stiff modes rule the phonons' mean energy, so the Huang–Rhys factor is a lower bound. In our tests in GaN, this method's emission peaks were 0.15 to 0.9 eV too low.", "Not every starting structure settled in the search for a distortion that traps an electron at a charge of +2, so a lower state at a charge of +1 may have been missed.", "These further numbers aren't settled. By r²SCAN's own states, at +2, +1 and 0, (+1/0) lies 0.10 eV inside the conduction band.", "These numbers aren't settled, and are only for information. With the Fermi level at the valence-band top, the formation energy came out at 1.50 eV or less at a charge of 0. A bound isn't a run's energy, but that of the next charge with a weakly bound carrier added.", "The remaining notes are on the crystal's structure and ground state.", "At its size, the gap in r²SCAN is typically 20 to 40% too narrow, by our tests, and can be under half the real one."]}, "run_times": {"this_property": ["Our DFT code, r²SCAN single point (16 atoms, 3×3×3 k-mesh): 6 s on 4 vCPUs (AMD EPYC).", "Our DFT code, HSE06 single point (16 atoms, 4×4×4 k-mesh): 68 s on 16 vCPUs (AMD EPYC).", "Our DFT code, r²SCAN single point with band energies (16 atoms, 4×4×4 k-mesh, bands at 4 k-points): 10 s on 4 vCPUs (AMD EPYC).", "Our DFT code, r²SCAN DFPT Γ-point phonons, permittivity and Born charges with their ground state (16 atoms, 5×5×5 k-mesh, 5×5×5 k-mesh for the density and further k-points of its own for the field's response): 1.9 min on 16 vCPUs (AMD EPYC).", "pydefect, finite-size charge corrections, 9 runs: 2 to 4 s each on 4 vCPUs, summing to 26 s.", "Its runs, timed or not, include those on the perfect crystal, and any on an element, but not those behind its hull of competing phases."]}}